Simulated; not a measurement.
{"formula": "TaSe2", "space_group": "P-6m2", "property": "one free layer's structure and bands, and the energy to peel it off the crystal", "method": {"name": "r²SCAN+rVV10", "program": "dft", "known_error": "Layers with moments or a Hubbard U are all but untested against measurement, and in our tests of r²SCAN+rVV10 on others its exfoliation energies lay within the wide scatter of measurements for three crystals and 35% under the one measurement for a fourth, and of gapless layers only graphene has been compared, whose work function it put 0.3 eV too low."}, "notes": ["The layer's values leave out spin–orbit coupling.", "The free layer keeps the order of spins that it has within the crystal, and no other was tried.", "r²SCAN can give a metal moments that the real one lacks, so the layer's may be false, and so may the bands that it has with them.", "The shortest contact between the crystal's layers is Se–Se.", "The layer was relaxed with about 14 Å of vacuum between its images, keeping its symmetry, and wasn't tested for distortions or unstable vibrations. Its cell is converged to about 0.3% by its stress, with any steps made between relaxations in fixed cells.", "The space group and the ground state are the bulk crystal's, as are the sizes of the errors in the later notes, though their warnings about the method hold for the layer too.", "The remaining notes are on the crystal's structure and ground state.", "The magnetic orders were compared without spin–orbit coupling, which is strong on Ta, and can change which is lowest."], "caution": "The crystal's structure or ground state is in some doubt; see the notes after the results.", "structure": {"free_layer": {"layer_group_in_its_standard_setting": "p-6m2", "cell": {"a": 3.455, "b": 3.455, "gamma": 120.0}, "columns": ["element", "x", "y", "height_Å", "moment_within_its_sphere_μB"], "atoms": [["Ta", 0.0, 0.0, 0.0, 0.41], ["Se", 0.6667, 0.3333, -1.665, 0.01], ["Se", 0.6667, 0.3333, 1.665, 0.01]], "relaxed_in": "r²SCAN+rVV10"}, "bulk_crystal": {"cell": {"a": 3.455, "c": 25.866}, "sites": [["Ta", "1a", 0, 0, 0], ["Ta", "1d", "1/3", "2/3", 0.5], ["Ta", "2g", 0, 0, 0.2491], ["Se", "2g", 0, 0, 0.4356], ["Se", "2h", "1/3", "2/3", 0.0644], ["Se", "2i", "2/3", "1/3", 0.1849], ["Se", "2i", "2/3", "1/3", 0.3136]], "relaxed_in": "r²SCAN+rVV10", "starting_structure": "a calculated one from the Materials Project"}}, "values": {"exfoliation_energy_meV_per_Å2": 22.6, "exfoliation_energy_meV_per_atom": 78, "layer_band_gap_eV": 0.0, "layer_states_at_fermi_level_per_eV_per_atom": 0.46, "layer_work_function_eV": 5.46, "layer_magnetic_order": "ferromagnetic", "layer_net_moment_μB_per_formula_unit": 0.81, "layer_thickness_between_outermost_nuclei_Å": 3.33, "layer_strain_when_freed_percent": 0.0, "layer_spacing_in_the_crystal_Å": 6.47, "shortest_contact_between_layers_Å": 3.7}, "ground_state": {"method": "r²SCAN+rVV10", "program": "dft", "energy_above_hull_meV_per_atom": 0, "magnetic_order": "ferromagnetic", "kind_of_order_is_decided_in_this_method": false}, "notes_on_the_results": {"notes": ["The remaining notes are on the crystal's structure and ground state.", "The magnetic order is undecided, since the lowest states are too close to rank with confidence. DFT often gives a metal weak moments that the real one lacks, so this one's may not be real.", "Spin–orbit coupling takes the ground state's density of states at the Fermi level from 0.45 to 0.61 per eV per atom. So large a change may come from a sharp peak, and is then unreliable.", "Spin–orbit coupling takes the ground state's largest spin moment from 0.41 to 0.27 μB."]}, "run_times": {"this_property": ["r²SCAN+rVV10 single point, 6 runs (12 atoms, 768 k-points, spin-polarised): 28 s to 2.6 min each on 16 vCPUs (AMD EPYC), summing to 8.5 min.", "r²SCAN+rVV10 single point, 4 runs (3 atoms, 256 k-points, spin-polarised, cell with vacuum): 12 to 14 s each on 4 vCPUs (AMD EPYC), summing to 52 s.", "r²SCAN+rVV10 relaxation in a fixed cell, 6 runs (3 atoms, 256 k-points, spin-polarised, cell with vacuum): from 13 s (2 steps) to 18 s (4 steps) on 4 vCPUs (AMD EPYC), summing to 91 s.", "r²SCAN+rVV10 single point with band energies (3 atoms, 256 k-points, bands at 135 k-points, spin-polarised, cell with vacuum): 13 s on 16 vCPUs (AMD EPYC).", "r²SCAN+rVV10 single point with band energies, 2 runs (3 atoms, 256 k-points, spin-polarised, cell with vacuum): 14 s (bands at 28 k-points) and 26 s (bands at 81 k-points) on 4 vCPUs (AMD EPYC).", "Together these used 2.5 vCPU-hours."]}}